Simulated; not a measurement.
{"formula": "Na3Cr2PaSe6", "space_group": "C2/m", "property": "orbital make-up of the electronic states", "method": {"name": "r²SCAN, with Löwdin's projections of the states", "program": "our DFT code", "known_error": "In our tests on 61 crystals, our DFT code and VASP agreed within 0.05 eV on a centre and 1 point on a share nine times in ten, but another choice of orbitals often changes a share by 10 to 60% of itself, and typically moves a centre by 0.1 eV, or by 0.3 for an early metal's d and 0.7 for a metal's p."}, "notes": ["Our DFT code projects the states on free atoms' orbitals, made orthogonal by Löwdin's method, and our own script averages over energy, so counts and shares are approximate.", "A shell's centre is the mean energy of the middle 80% of its filled states, over all its element's atoms, and its marks are the means around their 10% and 90% points. Its count includes its share of the bonds, so a formally empty shell has one too.", "Energies are from the Fermi level, and states are counted down to −12 eV, or −17 for Cr 3d, Pa 6d and Se 4p. A shell may have gaps between its marks, so its centre is a mean and needn't be a level. Weight in a distant band can pull a mark far out, and the centre too.", "In reality the 5f states of Pa are much changed by spin–orbit coupling and by correlation, which are left out, so their figures are only a rough guide.", "Densities of states are of both spins, and are converged to about 5%, except beside narrow peaks and in dips. Those at the Fermi level are averaged over about 0.1 eV, so beside a steep edge they take in its tail.", "The rest of the states lies in shells that aren't named, such as most elements' outer s, or in no orbital, as between the atoms. Most metals' empty p shells aren't projected on, so their neighbours' counts and shares take in part of that weight.", "The d shell of Pa is wide enough to take in part of the neighbours' states, so its weight in the filled states and at the Fermi level can be too high.", "These states are calculated without spin–orbit coupling, which would split Se 4p.", "The remaining notes are on the crystal's structure and ground state.", "Few compounds of Pa have been made, so a missing competing phase is likelier than usual.", "A partly filled 5f shell has several states in r²SCAN, and a calculation can end in one that is up to 0.1 eV per atom above the lowest, with another gap and another ranking of the magnetic orders.", "r²SCAN puts the filled 5f levels of protactinium too high and the empty ones too low, which can close a gap, and then makes its magnetic order unreliable.", "Without a U, r²SCAN can turn an insulating sulfide or selenide with moments into a metal, as r²SCAN did GaV₄S₈ in our tests, though most such metals had no gap in HSE06 either.", "r²SCAN can give a metal moments that are too large, or that the real one lacks, and can choose the wrong order.", "r²SCAN puts the magnetic metals Cr, Fe and Co too low in energy beside many of their compounds, so this crystal's energy above the hull may be too high."], "caution": "The crystal's structure or ground state is in some doubt; see the notes after the results.", "structure": {"cell": {"a": 6.778, "b": 11.739, "c": 7.291, "beta": 108.09}, "sites": [["Na", "2a", 0, 0, 0], ["Na", "4g", 0, 0.3362, 0], ["Cr", "4h", 0, 0.167, 0.5], ["Pa", "2d", 0, 0.5, 0.5], ["Se", "4i", 0.2241, 0, 0.718], ["Se", "8j", 0.2471, 0.3258, 0.7184]], "relaxed_in": "r²SCAN", "starting_structure": "a calculated one from the Alexandria database"}, "values": {"filled_shells": {"Cr 3d": {"electrons_per_atom": 4.7, "centre_eV": -2.47, "lower_mark_eV": -4.3, "upper_mark_eV": -1.0}, "Pa 6d": {"electrons_per_atom": 2.6, "centre_eV": null, "lower_mark_eV": null, "upper_mark_eV": -2.8}, "Pa 5f": {"electrons_per_atom": 1.8, "centre_eV": -1.71, "lower_mark_eV": -3.7, "upper_mark_eV": -0.1}, "Se 4p": {"electrons_per_atom": 4.7, "centre_eV": -3.52, "lower_mark_eV": -5.0, "upper_mark_eV": -2.2}}, "states_at_the_fermi_level_per_eV_per_atom": 0.26, "mean_states_per_eV_per_atom_in_ranges_from_the_fermi_level": {"−1.5 to 0 eV": 0.12, "−0.3 to 0 eV": 0.48, "0 to 0.3 eV": 0.29, "0 to 1.5 eV": 0.91}, "shares_at_the_fermi_level_percent": {"Cr 3d": 40, "Pa 5f": 30, "Se 4p": 23, "Pa 6d": 2, "the rest": 5}, "states_at_the_fermi_level_per_eV_per_atom_of_its_element": {"Cr 3d": 0.63, "Pa 6d": 0.063, "Pa 5f": 0.96, "Se 4p": 0.12}}, "ground_state": {"method": "r²SCAN", "program": "our DFT code", "energy_above_hull_meV_per_atom": 28, "magnetic_order": "ferromagnetic", "kind_of_order_is_decided_in_this_method": false}, "notes_on_the_results": {"notes": ["Part of Pa 6d lies far down, among the s bands, which pull its lower mark down to −13.7 eV, and can pull its centre too, which comes out at −5.50 eV, so neither is given as a value.", "Within 1.5 eV of the Fermi level the density of states, per eV and atom and averaged over about 0.1 eV, is highest (2.04) at +1.25 eV. It stays above half of that from +0.63 to +1.38 eV. Unaveraged, it is under 0.002, as in a gap or a very light band, from about −1.43 to −0.43 eV.", "The remaining notes are on the crystal's structure and ground state.", "The ground state's moments on protactinium are the spins alone, without the orbital moments that spin–orbit coupling brings. The real moments on protactinium, and their order, may be quite different, or they may vanish.", "The magnetic order is undecided, since the lowest states are too close to rank with confidence."]}, "run_times": {"this_property": ["Our DFT code, r²SCAN single point with density of states (12 atoms, 245 k-points, 1,440-point k-mesh for the density of states, spin-polarised): 4.1 min on 16 vCPUs (Intel Xeon)."]}}